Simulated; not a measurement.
{"formula": "K3CuSe2", "space_group": "R-3c", "property": "relaxed structure and formation energy", "method": {"name": "r²SCAN+rVV10", "program": "dft"}, "notes": ["A learned potential took the relaxation's first steps, and DFT finished it. No distortion of lower symmetry was looked for, except any that an order of spins or orbitals brings, so the crystal may be unstable against one.", "The hull is built from a list of measured and predicted phases of these elements, in the same method. Most of those were relaxed by a learned potential and then loosely by DFT, which in a few left the potential's cell as it was.", "In our tests the cohesive energies of 22 transition metals missed by 0.4 eV per atom on average, and a compound carries its elements' errors in proportion.", "The formation energy is relative to bcc K, fcc Cu and trigonal Se.", "Our list of phases has no other structure of this formula, so none was compared.", "r²SCAN+rVV10 puts Cu's and Ag's filled d levels too high, so such a compound's gap is typically 0.6 to 1.1 eV too narrow, and can close."], "structure": {"cell": {"a": 8.836, "c": 17.619}, "sites": [["K", "18e", 0.2838, 0, 0.25], ["Cu", "6b", 0, 0, 0], ["Se", "12c", 0, 0, 0.1271]], "relaxed_in": "r²SCAN+rVV10", "before_relaxation": {"source": "a calculated one from the Open Quantum Materials Database", "space_group": "R-3c", "cell": {"a": 8.96, "c": 17.836}, "sites": [["K", "18e", 0.2847, 0, 0.25], ["Cu", "6b", 0, 0, 0], ["Se", "12c", 0, 0, 0.1271]]}}, "values": {"formation_energy_eV_per_atom": -1.044, "energy_above_hull_meV_per_atom": 8, "cohesive_energy_eV_per_atom": 3.09, "band_gap_eV": 2.26, "gap_is_direct": false, "least_direct_gap_eV": 2.36, "density_g_per_cm3": 2.83, "volume_Å3_per_atom": 33.09, "magnetic_order": "none", "dimensions_of_bonding": 3, "is_polar": false, "nearest_neighbours_Å": {"Cu–Se": 2.24, "K–Se": 3.28}, "neighbours": {"K": "4 Se (2 at 3.28 and 2 at 3.31 Å) [KSe₄, with angles of 82, 107, 109 and 126°]", "Cu": "2 Se at 2.24 Å (180° apart)", "Se": "1 Cu at 2.24 Å and 6 K (3 at 3.28 and 3 at 3.31 Å)"}, "shortest_distances_of_other_pairs_Å": {"K–Cu": 3.51, "K–K": 3.94}, "lowest_mixture_of_other_formulas": [{"formula": "K2Se", "space_group": "Fm-3m", "share_of_atoms": 0.6, "formation_energy_eV_per_atom": -1.292, "structure_is_from": "the Materials Project"}, {"formula": "K3Cu4Se4", "space_group": "Pbam", "share_of_atoms": 0.367, "formation_energy_eV_per_atom": -0.754, "structure_is_by_analogy": true}, {"formula": "Cu", "share_of_atoms": 0.033}], "energy_above_that_mixture_meV_per_atom": 8}, "notes_on_the_results": {"notes": ["The relaxed crystal is itself among the listed phases, one built by analogy with a form of K₃AuSe₂.", "No moments survive from a start with parallel spins.", "The band gap is indirect, from the zone-boundary point k = (0, 0.5, 1) to Γ. The least direct gap lies at Γ. Here k is in the reciprocal axes of the conventional cell."], "on_the_method": {"known_error": "On compounds with a large volume per atom in our tests, it missed measured formation enthalpies by 0.06 eV per atom and volumes by 1.7% on average. Its competing phases and elements may have used any of our builds. Put on one zero, their energies agreed within 0.13 meV per atom in nine of ten, but about one magnetic run in fifty ended in another state."}}, "run_times": {"relaxation_and_ground_state": ["The learned potential PET-MAD, first guess at the structure, which DFT may not use (12 atoms): 17 s on 4 vCPUs (AMD EPYC).", "r²SCAN+rVV10 single point, 2 runs (12 atoms): 19 s (3×3×3 k-mesh, spin-polarised) and 26 s (5×5×5 k-mesh) on 4 vCPUs (Intel Xeon).", "r²SCAN+rVV10 relaxation (12 atoms, 3×3×3 k-mesh, 5 steps): 23 s on 4 vCPUs (Intel Xeon).", "r²SCAN+rVV10 single point with band energies (12 atoms, 3×3×3 k-mesh, bands at 43 k-points): 17 s on 16 vCPUs (Intel Xeon).", "r²SCAN+rVV10 single point with band energies (12 atoms, 3×3×3 k-mesh, bands at 19 k-points): 19 s on 4 vCPUs (Intel Xeon).", "Together these used 11 vCPU-minutes."]}}